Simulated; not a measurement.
{"formula": "SrMg2ZnSi", "space_group": "I4mm", "property": "electric field gradients and quadrupole couplings", "method": {"name": "r²SCAN", "program": "dft", "known_error": "In our tests on 74 crystals, 83 quadrupole couplings of various elements lay typically 10% from the measured ones, and within 25% four times in five, though small ones can be far off."}, "notes": ["The gradients are for atoms at rest. Vzz is the tensor's principal value of largest size. A coupling is the size of eQVzz/h, for the isotope's tabulated quadrupole moment Q (Stone, IAEA, INDC(NDS)-0833, 2021)."], "caution": "Some of these results are doubtful; see the notes after them.", "structure": {"cell": {"a": 4.423, "c": 11.808}, "sites": [["Sr", "2a", 0, 0, 0], ["Mg", "4b", 0, 0.5, 0.24], ["Zn", "2a", 0, 0, 0.3922], ["Si", "2a", 0, 0, 0.6004]], "relaxed_in": "r²SCAN", "starting_structure": "a calculated one from the Open Quantum Materials Database"}, "values": {"sites": {"Sr": {"Vzz_1e21_V_per_m2": 3.47, "asymmetry": 0.0, "isotope": "87Sr", "quadrupole_coupling_size_MHz": 25.6, "highest_NQR_line_MHz": 4.27}, "Mg": {"Vzz_1e21_V_per_m2": 0.89, "asymmetry": 0.54, "isotope": "25Mg", "quadrupole_coupling_size_MHz": 4.28, "highest_NQR_line_MHz": 1.22}, "Zn": {"Vzz_1e21_V_per_m2": -5.25, "asymmetry": 0.0, "Vzz_axis": "along c (towards a neighbouring Si)", "isotope": "67Zn", "quadrupole_coupling_size_MHz": 15.5, "highest_NQR_line_MHz": 4.65}, "Si": {"Vzz_1e21_V_per_m2": 1.06, "asymmetry": 0.0}}}, "ground_state": {"method": "r²SCAN", "program": "dft", "energy_above_hull_meV_per_atom": 13, "magnetic_order": "none"}, "notes_on_the_results": {"notes": ["At Sr, Mg and Si, a coarser mesh of k-points may change the gradient by up to a quarter, or by 0.04 × 10²¹ V/m² where it is small."]}, "run_times": {"this_property": ["r²SCAN single point with electric field gradients (5 atoms, 4,000 k-points): 14 s on 16 vCPUs (AMD EPYC).", "r²SCAN single point with electric field gradients (5 atoms, 1,600 k-points): 20 s on 4 vCPUs (AMD EPYC).", "Together these used 5.1 vCPU-minutes."]}}